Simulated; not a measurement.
{"formula": "Tl3AsSe3", "space_group": "R3m", "property": "the gap's shift by zero-point motion and by warming, and its slope", "method": {"name": "the gap with temperature, starting from the crystal as relaxed in r²SCAN+rVV10", "program": "VASP 6.6.1; our DFT code; the learned potential PET-OMAD; the learned potential PET-MAD", "settings": {"functional": "r2SCAN"}, "run_in": "r²SCAN", "by_quantity": ["band gap: r²SCAN+rVV10's gap plus its shift to 300 K, by r²SCAN's harmonic phonons, and in part a learned potential's expansion of a structure that it relaxed and DFT didn't", "slope of the gap with temperature, zero-point shift of the gap: r²SCAN's harmonic phonons, and in part a learned potential's expansion of a structure that it relaxed and DFT didn't"], "in_general": "Second-order perturbation theory (Allen, Heine and Cardona, non-adiabatic) shifts the ground state's band edges by PBEsol's or r²SCAN's harmonic phonons, corrected for long polar waves. Thermal expansion comes from a learned potential, which relaxes the crystal itself, and its effect from the ground state's method. Anharmonicity, spin–orbit coupling and excitons are omitted. PBE's zero-point shifts mostly lie within 25% of measured ones (Miglio and others, 2020), and slopes are usually too gentle. A run that names no functional takes r²SCAN where the tool allows that for the crystal, and otherwise PBEsol. In our tests on 15 crystals, r²SCAN's zero-point shifts were 40% over measured ones at the median. PBEsol's shifts are ABINIT's or Quantum ESPRESSO 7.5's, with our own pseudopotentials. r²SCAN's are VASP's, from displaced supercells. Our scripts join the sums and work out α, the expansion, supercells' force constants and, outside ABINIT, the longest waves."}, "caution": "Some of these results are doubtful; see the notes after them.", "structure": {"cell": {"a": 9.901, "c": 7.114}, "sites": [["Tl", "9b", 0.1288, 0.8712, 0], ["As", "3a", 0, 0, 0.5906], ["Se", "9b", 0.1257, 0.8743, 0.4428]], "relaxed_in": "r²SCAN+rVV10", "starting_structure": "a calculated one from the Materials Project"}, "values": {"zero-point_shift_of_the_gap_with_r²SCAN's_phonons_in_meV": -22, "shift_of_the_gap_at_300_K_from_the_static_crystal's_with_r²SCAN's_phonons_in_meV": 153, "change_of_the_gap_with_temperature_near_300_K_with_r²SCAN's_phonons_in_meV/K": 0.566, "change_of_the_gap_with_temperature_near_300_K_at_a_fixed_lattice_with_r²SCAN's_phonons_in_meV/K": 0.103, "zero-point_shift_of_the_gap_at_a_fixed_lattice_with_r²SCAN's_phonons_in_meV": -39, "shift_of_the_gap_at_300_K_at_a_fixed_lattice_with_r²SCAN's_phonons_in_meV": 6, "band_gap_at_300_K_with_r²SCAN's_phonons_in_eV": 0.9, "Fröhlich_coupling_α_of_the_more_strongly_coupled_carrier_with_r²SCAN's_phonons": 1.3}, "notes_on_the_results": {"notes": ["The gap with temperature, by the non-adiabatic theory of Allen, Heine and Cardona in VASP, with r²SCAN's electrons and harmonic phonons in the ground state's own cell. Between the ground state's band edges this calculation has a gap of 0.79 eV.", "At a fixed lattice, zero-point motion moves the valence edge (at the zone-boundary point k = (0, 1, 0.5)) by +25 meV and the conduction edge (at the zone-boundary point k = (0, 1, 0.5)) by −14, and so the gap by −39. At 300 K these are +77, +83 and +6 meV.", "For comparison, the long-range field of polar phonons alone would bind a hole by 16 meV (α = 1.3, with ⟨√m⟩² = 0.52 electron masses), and an electron by 12 meV (α = 0.98, with ⟨√m⟩² = 0.31 electron masses). That is Fröhlich's αħω, with ε∞ = 10.6, ε₀ = 23.8 and a mean polar phonon of 13 meV. The Born charges and ε∞ are by perturbation theory in our DFT code, with r²SCAN.", "The phonons' mean energy is 11 meV. The atoms' root mean square displacements along one axis at 0 and 300 K are, in pm: As 4.8 and 15.1; Se 5.4 and 18.0; Tl 5.0 and 20.1.", "The thermal expansion is by the quasi-harmonic approximation to first order, in the learned potential PET-OMAD, on a structure that the potential relaxed and DFT didn't. Put on the ground state's own cell, it changes the volume by +0.37% at 0 K and +3.33% at 300 K, by which temperature it has changed a by +1.34% and c by +0.61%. In r²SCAN+rVV10 that moves the gap by +16 and +147 meV, with a slope of +0.463 meV/K near 300 K. A second learned potential, PET-MAD, gives its own expansion, likewise of a structure that it relaxed, by which the gap in r²SCAN+rVV10 moves by +9 and +95 meV, with a slope of +0.309 meV/K. Such potentials' expansions are typically 10 to 20% off measurement, and they often err on which axis expands more.", "In all, the gap lies −22 meV from the static crystal's at 0 K, and +153 meV at 300 K. Near 300 K it changes by +0.566 meV/K: +0.103 by vibrations and +0.463 by expansion. With r²SCAN+rVV10's static gap of 0.74 eV, that leaves 0.90 eV at 300 K.", "The phonons were calculated in one supercell, of 56 atoms and with one wave vector for its electrons, and interpolated to a mesh of 16×16×16, with a correction for longer polar waves. Halving that mesh moves the shifts at 0 and 300 K by 15 and 2 meV, and the slope by 0.07 meV/K, so they are rough. The sum's broadening, of 20 meV, makes the polar phonons' part of the slope a tenth or two too steep. The interpolation has the atoms' dipoles but not their quadrupoles, which overstates the piezoelectric coupling to sound, and can steepen the gap's fall by a few hundredths of a meV/K. Tl moves so far that anharmonicity, which is left out, probably matters at 300 K. Spin–orbit coupling is left out, which with Tl can change an edge and its shift."], "on_the_method": {"caveats": ["The phonons were calculated in one supercell, of 56 atoms and with one wave vector for its electrons, and interpolated to a mesh of 16×16×16, with a correction for longer polar waves. Halving that mesh moves the shifts at 0 and 300 K by 15 and 2 meV, and the slope by 0.07 meV/K, so they are rough.", "The interpolation has the atoms' dipoles but not their quadrupoles, which overstates the piezoelectric coupling to sound, and can steepen the gap's fall by a few hundredths of a meV/K. Tl moves so far that anharmonicity, which is left out, probably matters at 300 K.", "A second learned potential, PET-MAD, gives its own expansion, likewise of a structure that it relaxed, by which the gap in r²SCAN+rVV10 moves by +9 and +95 meV, with a slope of +0.309 meV/K. Such potentials' expansions are typically 10 to 20% off measurement, and they often err on which axis expands more."]}}, "run_times": {"this_calculation": ["Our DFT code, r²SCAN single point (7 atoms, 6×6×6 k-mesh): 12 s on 4 vCPUs (Intel Xeon).", "Our DFT code, r²SCAN DFPT permittivity and Born charges with their ground state (7 atoms, 6×6×6 k-mesh, 6×6×6 k-mesh for the field's response in a reduced basis): 90 s on 16 vCPUs (AMD EPYC).", "The learned potential PET-OMAD, relaxation, and quasi-harmonic phonons in supercells (7-atom unit cell): 1.7 min on 4 vCPUs (AMD EPYC).", "Our DFT code, r²SCAN+rVV10 single point, 7 runs (7 atoms, 6×6×6 k-mesh): 16 to 19 s each on 4 vCPUs (Intel Xeon), summing to 2.1 min.", "Our DFT code, r²SCAN+rVV10 single point with band energies, 8 runs (7 atoms): from 17 s (5×5×5 k-mesh, bands at 3 k-points) to 21 s (5×5×5 k-mesh, bands at 31 k-points) on 4 vCPUs (Intel Xeon), summing to 2.5 min.", "The learned potential PET-MAD, relaxation, and quasi-harmonic phonons in supercells (7-atom unit cell): 2.3 min on 4 vCPUs (AMD EPYC)."]}}